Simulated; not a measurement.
{"formula": "ScCo3Zn9", "space_group": "C2/m", "property": "electric field gradients and quadrupole couplings", "method": {"name": "r²SCAN", "program": "dft", "known_error": "In our tests on 74 crystals, none a known magnet or with a U, 83 quadrupole couplings lay typically 10% from the measured ones, but small ones can be far off, and in four salts with nearly degenerate d orbitals Fe's Mössbauer splittings were mostly 1.6 to 3 times too large."}, "notes": ["The gradients are for atoms at rest. Vzz is the tensor's principal value of largest size. A coupling is the size of eQVzz/h, for the isotope's tabulated quadrupole moment Q (Stone, IAEA, INDC(NDS)-0833, 2021). A site's number counts its element's sites in the structure's order.", "The gradients are those of the magnetic state, whose order, uneven filling of the orbitals or slight distortion can give a site a gradient or an asymmetry that the structure's symmetry forbids. Where it makes a site's atoms differ, the largest is given. An NQR line leaves out the hyperfine field of that order, which would split it.", "The remaining notes are on the crystal's structure and ground state.", "r²SCAN puts the magnetic metals Cr, Fe and Co too low in energy beside many of their compounds, so one that has been made can seem unstable, most of all where that element is among its competing phases.", "r²SCAN can give a metal moments that are too large, or that the real one lacks, and can choose the wrong order."], "values": {"sites": {"Sc": {"Vzz_1e21_V_per_m2": 2.75, "asymmetry": 0.7, "Vzz_axis": "at 73° to its shortest bond (to Zn)", "isotope": "45Sc", "quadrupole_coupling_size_MHz": 14.6, "highest_NQR_line_MHz": 2.97}, "Co1": {"Vzz_1e21_V_per_m2": -4.12, "asymmetry": 0.14, "isotope": "59Co", "quadrupole_coupling_size_MHz": 41.8, "highest_NQR_line_MHz": 8.94}, "Co2": {"Vzz_1e21_V_per_m2": 2.42, "asymmetry": 0.48, "isotope": "59Co", "quadrupole_coupling_size_MHz": 24.6, "highest_NQR_line_MHz": 5.14}, "Zn1": {"Vzz_1e21_V_per_m2": -6.79, "asymmetry": 0.36, "isotope": "67Zn", "quadrupole_coupling_size_MHz": 20.0, "highest_NQR_line_MHz": 5.86}, "Zn2": {"Vzz_1e21_V_per_m2": -6.6, "asymmetry": 0.61, "isotope": "67Zn", "quadrupole_coupling_size_MHz": 19.5, "highest_NQR_line_MHz": 5.5}, "Zn3": {"Vzz_1e21_V_per_m2": -5.96, "asymmetry": 0.23, "isotope": "67Zn", "quadrupole_coupling_size_MHz": 17.6, "highest_NQR_line_MHz": 5.21}}}, "structure": {"cell": {"a": 4.901, "b": 11.92, "c": 6.593, "beta": 111.25}, "sites": [["Sc", "2a", 0, 0, 0], ["Co", "2c", 0, 0, 0.5], ["Co", "4e", 0.25, 0.25, 0], ["Zn", "2d", 0, 0.5, 0.5], ["Zn", "8j", 0.1134, 0.3902, 0.2162], ["Zn", "8j", 0.1538, 0.1727, 0.3346]], "relaxed_in": "r²SCAN", "starting_structure": "a calculated one from the Alexandria database"}, "ground_state": {"method": "r²SCAN", "program": "dft", "energy_above_hull_meV_per_atom": 20, "magnetic_order": "ferromagnetic"}, "notes_on_the_results": {"notes": ["At Co1, Co2, Zn1, Zn2 and Zn3, a coarser mesh of k-points may change the gradient by up to a quarter, or by 0.04 × 10²¹ V/m² where it is small."]}, "run_times": {"this_property": ["r²SCAN single point with electric field gradients, 2 runs (13 atoms, spin-polarised): 89 s (600 k-points) and 2.0 min (1,120 k-points) on 16 vCPUs (AMD EPYC)."]}}